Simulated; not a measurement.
{"series": "insertion in a surface bond, as the reaction changes (crystal: Si₀.₅Ge₀.₅; face: (001)-2×1; cover of the other sites: H; strain: that of growth on Si; at a surface Si atom)", "what_changes": "the reaction", "about": "These values are gathered from the members' own records, and the series may have further members that aren't given here. A pair of members is compared in the methods that have both. The methods disagree on it if two put it in opposite orders, each by more than any stated margin, and it's otherwise too close to tell if one is within that margin. Signs are counted likewise. A percentage is null where the mean size is within the margin. Agreement between methods doesn't show that they're right.", "quantities": [{"quantity": "the largest rise on the whole way from the reactants to the products, any desorption included, in eV", "methods_and_checks": [{"for": ["SiCl₂(g) + H* → SiHCl₂*"], "about": "Plane-wave PAW DFT on slabs in the DFT code, with no zero-point terms. A learned potential proposed the structures, r²SCAN+rVV10 converged them, and any other method is a single point on those. This sort of step hasn't been checked against measurements. Where 17 of our saddles' energies from the gas were set against experiments, mostly for small molecules on silicon and metals, r²SCAN+rVV10 was off by 0.38 eV on average (70% of their mean size), and too low in 16. On the same structures the error was 0.30 eV (55%) in rev-vdW-DF2, 0.28 eV (51%) in RPBE. RPBE has no dispersion term, so can put a state that dispersion binds, as it does a large adsorbed molecule, far too high. The methods' agreement is therefore also counted without it."}, {"for": ["SiH₂(g) + H* → SiH₃*"], "about": "Plane-wave PAW DFT on slabs in the DFT code, with no zero-point terms. A learned potential proposed the structures, r²SCAN+rVV10 converged them, and any other method is a single point on those. This sort of step hasn't been checked against measurements. Where 17 of our saddles' energies from the gas were set against experiments, mostly for small molecules on silicon and metals, r²SCAN+rVV10 was off by 0.38 eV on average (70% of their mean size), and too low in 16. On the same structures the error was 0.30 eV (55%) in rev-vdW-DF2, 0.28 eV (51%) in RPBE. RPBE has no dispersion term, so can put a state that dispersion binds, as it does a large adsorbed molecule, far too high. The methods' agreement is therefore also counted without it. A value “on a cluster” is a hybrid's on the slab, corrected to the named method on a cluster that is cut from it, and so isn't independent of that hybrid's."}], "members": [{"member": "SiCl₂(g) + H* → SiHCl₂*", "r²SCAN+rVV10": 0.59, "HSE06-D3(BJ)": 0.78, "rev-vdW-DF2": 0.67, "RPBE": 0.73, "ωB97M-V": 0.86}, {"member": "SiH₂(g) + H* → SiH₃*", "note": "No saddle was found. Its own record lists a doubt.", "r²SCAN+rVV10": 0.0}]}, {"quantity": "the reaction energy, in eV", "methods_and_checks": [{"for": ["SiCl₂(g) + H* → SiHCl₂*"], "about": "Plane-wave PAW DFT on slabs in the DFT code, with no zero-point terms. A learned potential proposed the structures, r²SCAN+rVV10 converged them, and any other method is a single point on those. This sort of step hasn't been checked against measurements. Where 17 of our saddles' energies from the gas were set against experiments, mostly for small molecules on silicon and metals, r²SCAN+rVV10 was off by 0.38 eV on average (70% of their mean size), and too low in 16. On the same structures the error was 0.30 eV (55%) in rev-vdW-DF2, 0.28 eV (51%) in RPBE. RPBE has no dispersion term, so can put a state that dispersion binds, as it does a large adsorbed molecule, far too high. The methods' agreement is therefore also counted without it."}, {"for": ["SiH₂(g) + H* → SiH₃*"], "about": "Plane-wave PAW DFT on slabs in the DFT code, with no zero-point terms. A learned potential proposed the structures, r²SCAN+rVV10 converged them, and any other method is a single point on those. This sort of step hasn't been checked against measurements. Where 17 of our saddles' energies from the gas were set against experiments, mostly for small molecules on silicon and metals, r²SCAN+rVV10 was off by 0.38 eV on average (70% of their mean size), and too low in 16. On the same structures the error was 0.30 eV (55%) in rev-vdW-DF2, 0.28 eV (51%) in RPBE. RPBE has no dispersion term, so can put a state that dispersion binds, as it does a large adsorbed molecule, far too high. The methods' agreement is therefore also counted without it. A value “on a cluster” is a hybrid's on the slab, corrected to the named method on a cluster that is cut from it, and so isn't independent of that hybrid's."}], "members": [{"member": "SiCl₂(g) + H* → SiHCl₂*", "r²SCAN+rVV10": -2.03, "HSE06-D3(BJ)": -2.18, "rev-vdW-DF2": -1.72, "RPBE": -1.18, "ωB97M-V": -1.8}, {"member": "SiH₂(g) + H* → SiH₃*", "note": "Its own record lists a doubt.", "r²SCAN+rVV10": -2.99, "CCSD(T) on a cluster": -2.74, "HSE06-D3(BJ)": -3.05, "rev-vdW-DF2": -2.76, "RPBE": -2.47, "ωB97M-V": -2.68}], "agreement": {"margin": 0.03, "all methods but RPBE and CCSD(T) on a cluster": {"on_each_member's_sign": {"agree": 2, "disagree": 0}, "on_each_pair's_order": {"agree": 1, "disagree": 0}}, "all methods": {"on_each_member's_sign": {"agree": 2, "disagree": 0}, "on_each_pair's_order": {"agree": 1, "disagree": 0}}, "HSE06-D3(BJ) against r²SCAN+rVV10": {"on_each_member's_sign": {"agree": 2, "disagree": 0}, "on_each_pair's_order": {"agree": 1, "disagree": 0}, "mean_difference": -0.105, "mean_absolute_difference_as_percent_of_the_mean_size": 4.2, "mean_absolute_difference_in_changes_between_members_as_percent_of_their_mean_size": 9.4}, "rev-vdW-DF2 against r²SCAN+rVV10": {"on_each_member's_sign": {"agree": 2, "disagree": 0}, "on_each_pair's_order": {"agree": 1, "disagree": 0}, "mean_difference": 0.27, "mean_absolute_difference_as_percent_of_the_mean_size": 10.8, "mean_absolute_difference_in_changes_between_members_as_percent_of_their_mean_size": 8.3}, "ωB97M-V against r²SCAN+rVV10": {"on_each_member's_sign": {"agree": 2, "disagree": 0}, "on_each_pair's_order": {"agree": 1, "disagree": 0}, "mean_difference": 0.27, "mean_absolute_difference_as_percent_of_the_mean_size": 10.8, "mean_absolute_difference_in_changes_between_members_as_percent_of_their_mean_size": 8.3}, "RPBE against r²SCAN+rVV10": {"on_each_member's_sign": {"agree": 2, "disagree": 0}, "on_each_pair's_order": {"agree": 1, "disagree": 0}, "mean_difference": 0.685, "mean_absolute_difference_as_percent_of_the_mean_size": 27.3, "mean_absolute_difference_in_changes_between_members_as_percent_of_their_mean_size": 34.4}}}]}